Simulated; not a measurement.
{"formula": "MgTe", "space_group": "P6_3mc", "property": "Seebeck coefficient against doping and temperature", "of": {"carriers": "electrons"}, "method": {"name": "Boltzmann equation at a constant relaxation time, on r²SCAN's bands with spin–orbit coupling and without rVV10", "program": "The DFT code and BoltzTraP2 26.3.1", "known_error": "In our only tests with gaps over 1 eV in r²SCAN, on three oxides and TiCoSb, whose gaps reach 2.2 eV, it fell short of all 14 measured coefficients, typically by a third."}, "notes": ["BoltzTraP2 interpolated the bands from 81 k-points that symmetry leaves distinct, and misses further points near the edges by about 3 meV.", "Each mass is that of one parabolic band with as many electrons and the same conductivity or Seebeck coefficient.", "The values without an axis are for grains of all orientations side by side.", "While one sign of carrier conducts, the coefficient depends on how the relaxation time changes with energy, and not on its length. The second set of values has scattering in proportion to the density of states, which in doped crystals missed measurements by more, nearly always falling short, and sometimes had the wrong sign.", "Doping only moves the Fermi level in the static crystal's bands, which is crude at 10²¹ per cm³. Phonon drag and polarons are left out, and whether the crystal can be so doped or so heated isn't calculated.", "The remaining notes are on the crystal's structure and ground state.", "The gap in r²SCAN+rVV10 is typically 20 to 30% too narrow, by our tests.", "With spin–orbit coupling a gap in r²SCAN+rVV10 is usually too narrow, so it needn't be nearer the real one than the gap without."], "values": {"net_doping_per_cm3": [1e+18, 1e+19, 1e+20, 1e+21], "seebeck_coefficient_microvolt_per_K": {"300 K": [-286, -115, -81, -52], "600 K": [-398, -219, -154, -99], "900 K": [-530, -346, -227, -136]}, "seebeck_coefficient_with_scattering_by_density_of_states_microvolt_per_K": {"300 K": [-236, -78, 45, -4], "600 K": [-323, -139, 5, -1], "900 K": [-390, -199, -40, 4]}, "seebeck_coefficient_by_axis_microvolt_per_K": {"a": {"300 K": [-285, -115, -68, -68], "600 K": [-394, -214, -150, -119], "900 K": [-531, -347, -237, -156]}, "c": {"300 K": [-286, -115, -98, -25], "600 K": [-403, -226, -158, -61], "900 K": [-528, -343, -212, -95]}}, "conductivity_over_relaxation_time_1e18_per_ohm_m_s": {"300 K": [0.14, 1.3, 11, 72], "600 K": [0.13, 1.3, 10, 70], "900 K": [0.11, 1.1, 9.0, 67]}, "conductivity_over_relaxation_time_by_axis_1e18_per_ohm_m_s": {"a": {"300 K": [0.13, 1.3, 9.7, 68], "600 K": [0.12, 1.2, 9.0, 68], "900 K": [0.1, 0.99, 8.3, 68]}, "c": {"300 K": [0.15, 1.5, 14, 81], "600 K": [0.14, 1.4, 13, 73], "900 K": [0.12, 1.2, 10, 64]}}, "fermi_level_above_the_conduction_band_bottom_eV": {"300 K": [-0.02, 0.08, 0.3, 0.49], "600 K": [-0.1, 0.04, 0.25, 0.47], "900 K": [-0.22, -0.03, 0.18, 0.45]}, "conductivity_mass_in_electron_masses": {"300 K": [0.2, 0.21, 0.25, 0.39], "600 K": [0.22, 0.22, 0.28, 0.41], "900 K": [0.26, 0.27, 0.31, 0.42]}, "seebeck_mass_in_electron_masses": {"300 K": [0.2, 0.2, 0.6, 1.7], "600 K": [0.24, 0.26, 0.68, 1.8], "900 K": [0.44, 0.49, 0.87, 1.8]}, "highest_power_factor_over_relaxation_time_1e10_W_per_m_K2_s": {"300 K": 19, "600 K": 68, "900 K": 120}, "doping_at_that_power_factor_per_cm3": {"300 K": 1e+21, "600 K": 1e+21, "900 K": 1e+21}, "seebeck_coefficient_at_that_power_factor_microvolt_per_K": {"300 K": -52, "600 K": -99, "900 K": -136}, "with_a_coefficient_of_at_least_100_microvolt_per_K": {"highest_power_factor_over_relaxation_time_1e10_W_per_m_K2_s": {"300 K": 1.8, "600 K": 68}, "doping_at_that_power_factor_per_cm3": {"300 K": 8e+18, "600 K": 1e+21}, "seebeck_coefficient_at_that_power_factor_microvolt_per_K": {"300 K": -132, "600 K": -100}}, "gap_of_these_bands_eV": 2.96}, "structure": {"cell": {"a": 4.559, "c": 7.426}, "sites": [["Mg", "2b", "1/3", "2/3", 0], ["Te", "2b", "1/3", "2/3", 0.3762]], "relaxed_in": "r²SCAN+rVV10", "starting_structure": "a measured one from the Crystallography Open Database"}, "ground_state": {"method": "r²SCAN+rVV10", "program": "dft", "energy_above_hull_meV_per_atom": 0, "magnetic_order": "none"}, "notes_on_the_results": {"notes": ["The bands have a gap of 2.96 eV, against a gap of 3.22 eV without spin–orbit coupling.", "Within 0.3 eV of their bottom, the conduction bands have minima at Γ (one valley) and at a point near k = (0.5, 0, 0.35) (6 valleys, 0.30 eV higher). Here k is in the reciprocal axes of the conventional cell. Valleys with a barrier of under 15 meV between them count as one.", "The highest power factor is sought among the dopings of 10¹⁷ to 10²¹ per cm³ that give the coefficient the carriers' own sign, and leave the Fermi level within 0.5 eV of the gap. At 300, 600 and 900 K it is still rising at one of those limits. At 300 and 600 K its coefficient is under 100 μV/K in size, so the carriers' own conduction of heat would leave a poor thermoelectric."]}, "run_times": {"this_property": ["r²SCAN single point, 2 runs (4 atoms): 2 s (75 k-points) and 3 s (320 k-points) on 4 vCPUs (AMD EPYC).", "r²SCAN single point with band energies, 2 runs (4 atoms, 75 k-points): 2 s (bands at 3 k-points) and 5 s (bands at 60 k-points) on 4 vCPUs (AMD EPYC).", "r²SCAN+SOC single point with band energies, 2 runs (4 atoms, 75 k-points): 11 s (bands at 13 k-points) and 17 s (bands at 30 k-points) on 4 vCPUs (AMD EPYC).", "r²SCAN+SOC single point with band energies (4 atoms, 75 k-points, bands at 70 k-points): 13 s on 16 vCPUs (Intel Xeon).", "BoltzTraP2, band interpolation and Boltzmann transport (4 atoms, 14 bands, 81 irreducible k-points): 7 s on 4 vCPUs (AMD EPYC).", "BoltzTraP2, band interpolation and search for valleys (4 atoms, 14 bands, 81 irreducible k-points): 3 s on 4 vCPUs (AMD EPYC).", "Together these used 6.8 vCPU-minutes."]}}